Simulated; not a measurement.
{"material": "amorphous Dy₀.₆Ga₀.₄O₁.₅ on 4H-SiC", "family": "amorphous insulators on GaN and silicon carbide", "design": {"channel": "4H-SiC", "host": "Dy", "guest": "Ga", "share": 0.4, "nitrogen": 0}, "what": "one periodic stack of amorphous Dy₀.₆Ga₀.₄O₁.₅ and 4H-SiC(0001), with two interfaces", "formula": "Dy24Ga16C120H24O72Si120", "method": "Quenched from the melt with the learned potential PET-MAD, and partly relaxed in r²SCAN (our DFT code) with the channel's inner planes held. The barriers use this stack's line-up, HSE06 edges for the channel, and dielectric-dependent PBE0 edges for the vibrating glass. The channel is two mirrored halves, whose backs are capped with hydrogen and face each other across a gap.", "check_against_measurements": {"summary": "Barriers for holes were compared with 18 photoemission values from three groups, mostly of simple oxides on GaN. A change of insulator within one group's values was 0.63 eV off, against 1.03 eV for predicting no change, but among the metal oxides alone it was hardly better than predicting no change. Barriers for electrons failed the same check (1.6 eV off, no better than no change), and oxynitrides, the interface's own dipole and the other properties are unchecked.", "properties": {"barrier for holes": {"bar": "missed, with an error in a change of 0.63 eV, where 0.5 was allowed and predicting no change gives 1.03", "least_change_taken_as_resolved": "0.65 eV"}}, "failed": {"barrier for electrons": "an error in a change of 1.63 eV, against a bar of 0.50 and 1.60 for predicting no change"}}, "known_limit": "Against 12 measured cases on GaN and SiC, ten of this method's conduction edges were within about 0.8 eV, as often high as low. MgO's was about 3 eV too low, and that of an oxide of Al and Ti 1.5 eV too high. So a change in the barrier for electrons between insulators was no better than predicting none. Where our DFT code holds a lanthanide's 4f shell in the core, it uses pslibrary's PAW files with an added f projector. That projector was set by agreement with VASP, so a repeat in VASP isn't wholly independent.", "caveats": ["The learned potential treated Dy as Y. DFT has Dy with its 4f shell in the core, so the edges leave out any 4f levels.", "By our own rule, a cell is partly crystallised if its cations' strongest Bragg peak is over half a perfect crystal's. Glassy ones have 0.15 to 0.4 of it, and some lie between.", "The hybrid's gaps of these glasses can miss those of real films by about 2 eV either way. Silica's is 9.9 eV against a measured 8.9 (Afanas'ev and Stesmans, 2000), and MgO's barriers on GaN are 2.3 eV for holes and 0.1 for electrons, against a measured 1.2 and 2.8 (Supardan and colleagues, 2019)."], "quench_ps": 13.8, "partly_crystallised": false, "strongest_bragg_peak_of_the_cations": 0.335, "barriers_ev": {"electrons": -0.029, "holes": 2.226}, "r2scan_gap_at_one_k_point_ev": 2.735, "largest_force_left_ev_angstrom": 0.051, "structure_from_learned_potential": {"lattice_angstrom": [[9.228, 5.328, 0.0], [-9.228, 5.328, 0.0], [0.0, 0.0, 44.306]], "sites_fractional": [["Si", 0.9961, 0.5005, 0.6181], ["Si", 0.1642, 0.839, 0.6206], ["Si", 0.9986, 0.0077, 0.6168], ["Si", 0.1638, 0.3364, 0.6186], ["Si", 0.3309, 0.6695, 0.6206], ["Si", 0.3309, 0.1728, 0.6193], ["Si", 0.5008, 0.5073, 0.6181], ["Si", 0.6675, 0.8394, 0.6197], ["Si", 0.5, 0.0073, 0.6204], ["Si", 0.669, 0.3385, 0.6191], ["Si", 0.8328, 0.6707, 0.619], ["Si", 0.8317, 0.1707, 0.6179], ["C", 0.1646, 0.6705, 0.6061], ["C", 0.3317, 0.0042, 0.6058], ["C", 0.1665, 0.1716, 0.6037], ["C", 0.3321, 0.5044, 0.6047], ["C", 0.4988, 0.8374, 0.6063], ["C", 0.5009, 0.3379, 0.6055], ["C", 0.668, 0.6733, 0.6047], ["C", 0.8304, 0.0043, 0.6041], ["C", 0.6658, 0.1709, 0.6047], ["C", 0.8324, 0.5044, 0.6042], ["C", 0.9991, 0.8381, 0.605], ["C", 0.9974, 0.3357, 0.6041], ["Si", 0.1665, 0.6676, 0.5624], ["Si", 0.3328, 0.0004, 0.5625], ["Si", 0.1671, 0.1676, 0.5615], ["Si", 0.3331, 0.501, 0.562], ["Si", 0.4997, 0.8338, 0.5626], ["Si", 0.5001, 0.3338, 0.5622], ["Si", 0.667, 0.6681, 0.5619], ["Si", 0.8324, 0.0005, 0.5615], ["Si", 0.6663, 0.1672, 0.5619], ["Si", 0.8329, 0.5006, 0.5617], ["Si", 0.0001, 0.8339, 0.562], ["Si", 0.9995, 0.3336, 0.5615], ["C", 0.1667, 0.5, 0.5476], ["C", 0.3333, 0.8333, 0.5476], ["C", 0.1667, 1.0, 0.5476], ["C", 0.3333, 0.3333, 0.5476], ["C", 0.5, 0.6667, 0.5476], ["C", 0.5, 0.1667, 0.5476], ["C", 0.6667, 0.5, 0.5476], ["C", 0.8333, 0.8333, 0.5476], ["C", 0.6667, 1.0, 0.5476], ["C", 0.8333, 0.3333, 0.5476], ["C", 0.0, 0.6667, 0.5476], ["C", 0.0, 0.1667, 0.5476], ["Si", 0.1667, 0.5, 0.5049], ["Si", 0.3333, 0.8333, 0.5049], ["Si", 0.1667, 1.0, 0.5049], ["Si", 0.3333, 0.3333, 0.5049], ["Si", 0.5, 0.6667, 0.5049], ["Si", 0.5, 0.1667, 0.5049], ["Si", 0.6667, 0.5, 0.5049], ["Si", 0.8333, 0.8333, 0.5049], ["Si", 0.6667, 1.0, 0.5049], ["Si", 0.8333, 0.3333, 0.5049], ["Si", 0.0, 0.6667, 0.5049], ["Si", 0.0, 0.1667, 0.5049], ["C", 0.1667, 0.6667, 0.4906], ["C", 0.3333, 0.0, 0.4906], ["C", 0.1667, 0.1667, 0.4906], ["C", 0.3333, 0.5, 0.4906], ["C", 0.5, 0.8333, 0.4906], ["C", 0.5, 0.3333, 0.4906], ["C", 0.6667, 0.6667, 0.4906], ["C", 0.8333, 0.0, 0.4906], ["C", 0.6667, 0.1667, 0.4906], ["C", 0.8333, 0.5, 0.4906], ["C", 0.0, 0.8333, 0.4906], ["C", 0.0, 0.3333, 0.4906], ["Si", 0.1667, 0.6667, 0.448], ["Si", 0.3333, 0.0, 0.448], ["Si", 0.1667, 0.1667, 0.448], ["Si", 0.3333, 0.5, 0.448], ["Si", 0.5, 0.8333, 0.448], ["Si", 0.5, 0.3333, 0.448], ["Si", 0.6667, 0.6667, 0.448], ["Si", 0.8333, 0.0, 0.448], ["Si", 0.6667, 0.1667, 0.448], ["Si", 0.8333, 0.5, 0.448], ["Si", 0.0, 0.8333, 0.448], ["Si", 0.0, 0.3333, 0.448], ["C", 1.0, 0.5, 0.434], ["C", 0.1667, 0.8333, 0.434], ["C", 0.0, 0.0, 0.434], ["C", 0.1667, 0.3333, 0.434], ["C", 0.3333, 0.6667, 0.434], ["C", 0.3333, 0.1667, 0.434], ["C", 0.5, 0.5, 0.434], ["C", 0.6667, 0.8333, 0.434], ["C", 0.5, 1.0, 0.434], ["C", 0.6667, 0.3333, 0.434], ["C", 0.8333, 0.6667, 0.434], ["C", 0.8333, 0.1667, 0.434], ["Si", 1.0, 0.5, 0.3912], ["Si", 0.1667, 0.8333, 0.3912], ["Si", 0.0, 0.0, 0.3912], ["Si", 0.1667, 0.3333, 0.3912], ["Si", 0.3333, 0.6667, 0.3912], ["Si", 0.3333, 0.1667, 0.3912], ["Si", 0.5, 0.5, 0.3912], ["Si", 0.6667, 0.8333, 0.3912], ["Si", 0.5, 1.0, 0.3912], ["Si", 0.6667, 0.3333, 0.3912], ["Si", 0.8333, 0.6667, 0.3912], ["Si", 0.8333, 0.1667, 0.3912], ["C", 0.1667, 0.6667, 0.377], ["C", 0.3333, 0.0, 0.377], ["C", 0.1667, 0.1667, 0.377], ["C", 0.3333, 0.5, 0.377], ["C", 0.5, 0.8333, 0.377], ["C", 0.5, 0.3333, 0.377], ["C", 0.6667, 0.6667, 0.377], ["C", 0.8333, 0.0, 0.377], ["C", 0.6667, 0.1667, 0.377], ["C", 0.8333, 0.5, 0.377], ["C", 0.0, 0.8333, 0.377], ["C", 0.0, 0.3333, 0.377], ["H", 0.1667, 0.6667, 0.3528], ["H", 0.3333, 0.0, 0.3528], ["H", 0.1667, 0.1667, 0.3528], ["H", 0.3333, 0.5, 0.3528], ["H", 0.5, 0.8333, 0.3528], ["H", 0.5, 0.3333, 0.3528], ["H", 0.6667, 0.6667, 0.3528], ["H", 0.8333, 0.0, 0.3528], ["H", 0.6667, 0.1667, 0.3528], ["H", 0.8333, 0.5, 0.3528], ["H", 0.0, 0.8333, 0.3528], ["H", 0.0, 0.3333, 0.3528], ["Si", 0.9997, 0.4991, 0.0013], ["Si", 0.1639, 0.8303, 0.9989], ["Si", 0.9995, 0.0001, 0.9992], ["Si", 0.1672, 0.3345, 0.0016], ["Si", 0.3358, 0.6688, 0.0011], ["Si", 0.3341, 0.1678, 0.9984], ["Si", 0.5018, 0.4994, 0.9994], ["Si", 0.6674, 0.8318, 0.0005], ["Si", 0.5014, 0.0004, 0.9979], ["Si", 0.669, 0.3358, 0.9986], ["Si", 0.8347, 0.6674, 0.0027], ["Si", 0.8342, 0.163, 0.9995], ["C", 0.1673, 0.666, 0.0145], ["C", 0.3337, 0.9998, 0.0125], ["C", 0.1674, 0.1666, 0.0136], ["C", 0.336, 0.5011, 0.0143], ["C", 0.5021, 0.8354, 0.0137], ["C", 0.5008, 0.333, 0.0132], ["C", 0.6654, 0.6656, 0.0147], ["C", 0.833, 0.9976, 0.0143], ["C", 0.6675, 0.1672, 0.0128], ["C", 0.8341, 0.4994, 0.0148], ["C", 0.0014, 0.8353, 0.0144], ["C", 0.9988, 0.3316, 0.0146], ["Si", 0.1667, 0.6668, 0.057], ["Si", 0.3336, 0.0002, 0.0559], ["Si", 0.1669, 0.1663, 0.0566], ["Si", 0.3341, 0.5002, 0.057], ["Si", 0.5005, 0.8342, 0.0567], ["Si", 0.5, 0.333, 0.0563], ["Si", 0.666, 0.6665, 0.0572], ["Si", 0.8332, 0.9995, 0.0569], ["Si", 0.6665, 0.1667, 0.0561], ["Si", 0.8333, 0.4994, 0.0572], ["Si", 0.0007, 0.8343, 0.0569], ["Si", 0.9994, 0.3328, 0.0571], ["C", 0.1667, 0.5, 0.0709], ["C", 0.3333, 0.8333, 0.0709], ["C", 0.1667, 1.0, 0.0709], ["C", 0.3333, 0.3333, 0.0709], ["C", 0.5, 0.6667, 0.0709], ["C", 0.5, 0.1667, 0.0709], ["C", 0.6667, 0.5, 0.0709], ["C", 0.8333, 0.8333, 0.0709], ["C", 0.6667, 1.0, 0.0709], ["C", 0.8333, 0.3333, 0.0709], ["C", 0.0, 0.6667, 0.0709], ["C", 0.0, 0.1667, 0.0709], ["Si", 0.1667, 0.5, 0.1137], ["Si", 0.3333, 0.8333, 0.1137], ["Si", 0.1667, 1.0, 0.1137], ["Si", 0.3333, 0.3333, 0.1137], ["Si", 0.5, 0.6667, 0.1137], ["Si", 0.5, 0.1667, 0.1137], ["Si", 0.6667, 0.5, 0.1137], ["Si", 0.8333, 0.8333, 0.1137], ["Si", 0.6667, 1.0, 0.1137], ["Si", 0.8333, 0.3333, 0.1137], ["Si", 0.0, 0.6667, 0.1137], ["Si", 0.0, 0.1667, 0.1137], ["C", 0.1667, 0.6667, 0.1279], ["C", 0.3333, 0.0, 0.1279], ["C", 0.1667, 0.1667, 0.1279], ["C", 0.3333, 0.5, 0.1279], ["C", 0.5, 0.8333, 0.1279], ["C", 0.5, 0.3333, 0.1279], ["C", 0.6667, 0.6667, 0.1279], ["C", 0.8333, 0.0, 0.1279], ["C", 0.6667, 0.1667, 0.1279], ["C", 0.8333, 0.5, 0.1279], ["C", 0.0, 0.8333, 0.1279], ["C", 0.0, 0.3333, 0.1279], ["Si", 0.1667, 0.6667, 0.1705], ["Si", 0.3333, 0.0, 0.1705], ["Si", 0.1667, 0.1667, 0.1705], ["Si", 0.3333, 0.5, 0.1705], ["Si", 0.5, 0.8333, 0.1705], ["Si", 0.5, 0.3333, 0.1705], ["Si", 0.6667, 0.6667, 0.1705], ["Si", 0.8333, 0.0, 0.1705], ["Si", 0.6667, 0.1667, 0.1705], ["Si", 0.8333, 0.5, 0.1705], ["Si", 0.0, 0.8333, 0.1705], ["Si", 0.0, 0.3333, 0.1705], ["C", 1.0, 0.5, 0.1846], ["C", 0.1667, 0.8333, 0.1846], ["C", 0.0, 0.0, 0.1846], ["C", 0.1667, 0.3333, 0.1846], ["C", 0.3333, 0.6667, 0.1846], ["C", 0.3333, 0.1667, 0.1846], ["C", 0.5, 0.5, 0.1846], ["C", 0.6667, 0.8333, 0.1846], ["C", 0.5, 1.0, 0.1846], ["C", 0.6667, 0.3333, 0.1846], ["C", 0.8333, 0.6667, 0.1846], ["C", 0.8333, 0.1667, 0.1846], ["Si", 1.0, 0.5, 0.2273], ["Si", 0.1667, 0.8333, 0.2273], ["Si", 0.0, 0.0, 0.2273], ["Si", 0.1667, 0.3333, 0.2273], ["Si", 0.3333, 0.6667, 0.2273], ["Si", 0.3333, 0.1667, 0.2273], ["Si", 0.5, 0.5, 0.2273], ["Si", 0.6667, 0.8333, 0.2273], ["Si", 0.5, 1.0, 0.2273], ["Si", 0.6667, 0.3333, 0.2273], ["Si", 0.8333, 0.6667, 0.2273], ["Si", 0.8333, 0.1667, 0.2273], ["C", 0.1667, 0.6667, 0.2416], ["C", 0.3333, 0.0, 0.2416], ["C", 0.1667, 0.1667, 0.2416], ["C", 0.3333, 0.5, 0.2416], ["C", 0.5, 0.8333, 0.2416], ["C", 0.5, 0.3333, 0.2416], ["C", 0.6667, 0.6667, 0.2416], ["C", 0.8333, 0.0, 0.2416], ["C", 0.6667, 0.1667, 0.2416], ["C", 0.8333, 0.5, 0.2416], ["C", 0.0, 0.8333, 0.2416], ["C", 0.0, 0.3333, 0.2416], ["H", 0.1667, 0.6667, 0.2657], ["H", 0.3333, 0.0, 0.2657], ["H", 0.1667, 0.1667, 0.2657], ["H", 0.3333, 0.5, 0.2657], ["H", 0.5, 0.8333, 0.2657], ["H", 0.5, 0.3333, 0.2657], ["H", 0.6667, 0.6667, 0.2657], ["H", 0.8333, 0.0, 0.2657], ["H", 0.6667, 0.1667, 0.2657], ["H", 0.8333, 0.5, 0.2657], ["H", 0.0, 0.8333, 0.2657], ["H", 0.0, 0.3333, 0.2657], ["Ga", 0.5103, 0.3501, 0.9245], ["Ga", 0.4531, 0.6728, 0.8531], ["O", 0.325, 0.1797, 0.6564], ["O", 0.4867, 0.431, 0.7107], ["Ga", 0.7014, 0.6809, 0.8751], ["O", 0.5085, 0.521, 0.6549], ["O", 0.3385, 0.7309, 0.7656], ["O", 0.2129, 0.0528, 0.8999], ["Dy", 0.3206, 0.3339, 0.8552], ["Dy", 0.1444, 0.0388, 0.6891], ["Ga", 0.4628, 0.2254, 0.8007], ["O", 0.697, 0.0016, 0.9114], ["Ga", 0.6295, 0.5683, 0.8024], ["Dy", 0.0719, 0.5434, 0.872], ["Dy", 0.2197, 0.6111, 0.8055], ["O", 0.8353, 0.149, 0.9629], ["O", 0.502, 0.7126, 0.7099], ["O", 0.6724, 0.5248, 0.9117], ["Ga", 0.956, 0.7167, 0.8242], ["O", 0.5266, 0.9715, 0.7371], ["O", 0.9817, 0.4303, 0.7135], ["O", 0.6687, 0.822, 0.9622], ["O", 0.7048, 0.2814, 0.7132], ["O", 0.6486, 0.3998, 0.8002], ["Dy", 0.6203, 0.9848, 0.7994], ["O", 0.47, 0.2365, 0.8461], ["O", 0.852, 0.3862, 0.8965], ["O", 0.3635, 0.357, 0.9043], ["O", 0.8163, 0.6066, 0.8542], ["O", 0.503, 0.995, 0.9607], ["O", 0.6785, 0.3468, 0.9617], ["O", 0.1862, 0.5181, 0.9081], ["Dy", 0.0756, 0.091, 0.8057], ["O", 0.683, 0.3377, 0.6565], ["O", 0.185, 0.7506, 0.7181], ["O", 0.0962, 0.9659, 0.7629], ["O", 0.5044, 0.0188, 0.6572], ["O", 0.5149, 0.5055, 0.9617], ["O", 0.9712, 0.0919, 0.9054], ["Dy", 0.314, 0.9686, 0.7548], ["O", 0.0631, 0.2739, 0.772], ["Ga", 0.9218, 0.2726, 0.7976], ["Dy", 0.8025, 0.4526, 0.7567], ["Dy", 0.873, 0.8307, 0.7514], ["O", 0.332, 0.0339, 0.7072], ["O", 0.8816, 0.8899, 0.7038], ["O", 0.0622, 0.9107, 0.8317], ["Ga", 0.5054, 0.7266, 0.7514], ["O", 0.3277, 0.6686, 0.658], ["O", 0.9795, 0.4877, 0.6555], ["Ga", 0.8379, 0.9816, 0.9354], ["Ga", 0.6809, 0.6578, 0.9427], ["O", 0.8135, 0.7969, 0.9156], ["O", 0.0929, 0.1794, 0.851], ["Dy", 0.9068, 0.5857, 0.9286], ["O", 0.8559, 0.0831, 0.8118], ["O", 0.4495, 0.8103, 0.8295], ["O", 0.8287, 0.6246, 0.724], ["Dy", 0.9952, 0.6539, 0.6868], ["Ga", 0.8398, 0.3239, 0.6795], ["Dy", 0.5014, 0.2483, 0.6914], ["Ga", 0.1723, 0.5088, 0.9472], ["O", 0.3322, 0.1732, 0.961], ["O", 0.8293, 0.6731, 0.7906], ["O", 0.5326, 0.6837, 0.8903], ["O", 0.7587, 0.2201, 0.7722], ["O", 0.1704, 0.2272, 0.7144], ["O", 0.8329, 0.6659, 0.6562], ["Dy", 0.4916, 0.8071, 0.9241], ["O", 0.8592, 0.1301, 0.7144], ["O", 0.4427, 0.2126, 0.757], ["O", 0.1537, 0.8189, 0.9626], ["O", 0.2644, 0.5206, 0.8465], ["O", 0.3082, 0.2683, 0.803], ["O", 0.1576, 0.3371, 0.6548], ["Dy", 0.8465, 0.0878, 0.8638], ["O", 0.0055, 0.4991, 0.9637], ["O", 0.8316, 0.1686, 0.6564], ["O", 0.9943, 0.0232, 0.6536], ["Dy", 0.417, 0.0039, 0.8548], ["O", 0.1692, 0.3487, 0.9646], ["Ga", 0.159, 0.5947, 0.7402], ["O", 0.0511, 0.722, 0.896], ["Dy", 0.7141, 0.3519, 0.8527], ["O", 0.3799, 0.8782, 0.8962], ["O", 0.4277, 0.0316, 0.8018], ["O", 0.6518, 0.113, 0.8479], ["Dy", 0.3412, 0.3475, 0.7529], ["O", 0.1119, 0.6891, 0.8313], ["Dy", 0.3996, 0.8568, 0.691], ["Ga", 0.8416, 0.011, 0.6781], ["O", 0.0292, 0.5372, 0.7723], ["O", 0.9959, 0.0098, 0.9623], ["Dy", 0.7092, 0.2005, 0.9294], ["O", 0.2366, 0.4796, 0.732], ["O", 0.6848, 0.8583, 0.768], ["O", 0.5195, 0.1924, 0.91], ["O", 0.7958, 0.8679, 0.858], ["Dy", 0.6711, 0.6594, 0.6894], ["Dy", 0.1727, 0.2011, 0.9286], ["Dy", 0.3106, 0.9783, 0.9308], ["O", 0.3358, 0.6673, 0.9638], ["Dy", 0.3205, 0.4745, 0.6852], ["O", 0.5525, 0.5738, 0.8397], ["Dy", 0.011, 0.9064, 0.8806], ["Ga", 0.7036, 0.128, 0.7339], ["O", 0.9297, 0.3761, 0.8318], ["Ga", 0.0441, 0.2898, 0.7289], ["O", 0.8296, 0.6647, 0.9661], ["O", 0.154, 0.8398, 0.6583], ["O", 0.6846, 0.8512, 0.6575], ["O", 0.5004, 0.5654, 0.7734]]}, "structure_after_r2scan": {"lattice_angstrom": [[9.228, 5.328, 0.0], [-9.228, 5.328, 0.0], [0.0, 0.0, 44.306]], "sites_fractional": [["Si", 0.9944, 0.495, 0.6179], ["Si", 0.162, 0.8326, 0.6201], ["Si", 0.9973, 0.0022, 0.6167], ["Si", 0.1622, 0.3309, 0.6183], ["Si", 0.3293, 0.6627, 0.6203], ["Si", 0.3288, 0.1665, 0.6193], ["Si", 0.4984, 0.5007, 0.618], ["Si", 0.6656, 0.8333, 0.6197], ["Si", 0.4983, 0.0013, 0.6203], ["Si", 0.6675, 0.3328, 0.6192], ["Si", 0.8308, 0.6649, 0.6184], ["Si", 0.8306, 0.1646, 0.618], ["C", 0.1633, 0.6651, 0.6059], ["C", 0.3304, 0.999, 0.6057], ["C", 0.165, 0.1665, 0.6036], ["C", 0.3308, 0.499, 0.6045], ["C", 0.4974, 0.8323, 0.6063], ["C", 0.4992, 0.3324, 0.6055], ["C", 0.6657, 0.6677, 0.6046], ["C", 0.8291, 0.9989, 0.6041], ["C", 0.6648, 0.1657, 0.6048], ["C", 0.8309, 0.4991, 0.604], ["C", 0.9974, 0.8333, 0.6047], ["C", 0.996, 0.3308, 0.604], ["Si", 0.1662, 0.6665, 0.5624], ["Si", 0.3326, 0.9995, 0.5625], ["Si", 0.1669, 0.1668, 0.5615], ["Si", 0.3329, 0.5, 0.562], ["Si", 0.4995, 0.8329, 0.5627], ["Si", 0.4999, 0.3328, 0.5622], ["Si", 0.6666, 0.6672, 0.5619], ["Si", 0.8321, 0.9997, 0.5615], ["Si", 0.6662, 0.1664, 0.562], ["Si", 0.8326, 0.4996, 0.5617], ["Si", 0.9999, 0.8332, 0.5619], ["Si", 0.9991, 0.3328, 0.5616], ["C", 0.1667, 0.5, 0.5476], ["C", 0.3333, 0.8333, 0.5476], ["C", 0.1667, 1.0, 0.5476], ["C", 0.3333, 0.3333, 0.5476], ["C", 0.5, 0.6667, 0.5476], ["C", 0.5, 0.1667, 0.5476], ["C", 0.6667, 0.5, 0.5476], ["C", 0.8333, 0.8333, 0.5476], ["C", 0.6667, 1.0, 0.5476], ["C", 0.8333, 0.3333, 0.5476], ["C", 0.0, 0.6667, 0.5476], ["C", 0.0, 0.1667, 0.5476], ["Si", 0.1667, 0.5, 0.5049], ["Si", 0.3333, 0.8333, 0.5049], ["Si", 0.1667, 1.0, 0.5049], ["Si", 0.3333, 0.3333, 0.5049], ["Si", 0.5, 0.6667, 0.5049], ["Si", 0.5, 0.1667, 0.5049], ["Si", 0.6667, 0.5, 0.5049], ["Si", 0.8333, 0.8333, 0.5049], ["Si", 0.6667, 1.0, 0.5049], ["Si", 0.8333, 0.3333, 0.5049], ["Si", 0.0, 0.6667, 0.5049], ["Si", 0.0, 0.1667, 0.5049], ["C", 0.1667, 0.6667, 0.4906], ["C", 0.3333, 0.0, 0.4906], ["C", 0.1667, 0.1667, 0.4906], ["C", 0.3333, 0.5, 0.4906], ["C", 0.5, 0.8333, 0.4906], ["C", 0.5, 0.3333, 0.4906], ["C", 0.6667, 0.6667, 0.4906], ["C", 0.8333, 0.0, 0.4906], ["C", 0.6667, 0.1667, 0.4906], ["C", 0.8333, 0.5, 0.4906], ["C", 0.0, 0.8333, 0.4906], ["C", 0.0, 0.3333, 0.4906], ["Si", 0.1667, 0.6667, 0.448], ["Si", 0.3333, 0.0, 0.448], ["Si", 0.1667, 0.1667, 0.448], ["Si", 0.3333, 0.5, 0.448], ["Si", 0.5, 0.8333, 0.448], ["Si", 0.5, 0.3333, 0.448], ["Si", 0.6667, 0.6667, 0.448], ["Si", 0.8333, 0.0, 0.448], ["Si", 0.6667, 0.1667, 0.448], ["Si", 0.8333, 0.5, 0.448], ["Si", 0.0, 0.8333, 0.448], ["Si", 0.0, 0.3333, 0.448], ["C", 1.0, 0.5, 0.434], ["C", 0.1667, 0.8333, 0.434], ["C", 0.0, 0.0, 0.434], ["C", 0.1667, 0.3333, 0.434], ["C", 0.3333, 0.6667, 0.434], ["C", 0.3333, 0.1667, 0.434], ["C", 0.5, 0.5, 0.434], ["C", 0.6667, 0.8333, 0.434], ["C", 0.5, 1.0, 0.434], ["C", 0.6667, 0.3333, 0.434], ["C", 0.8333, 0.6667, 0.434], ["C", 0.8333, 0.1667, 0.434], ["Si", 1.0, 0.5, 0.3912], ["Si", 0.1667, 0.8333, 0.3912], ["Si", 0.0, 0.0, 0.3912], ["Si", 0.1667, 0.3333, 0.3912], ["Si", 0.3333, 0.6667, 0.3912], ["Si", 0.3333, 0.1667, 0.3912], ["Si", 0.5, 0.5, 0.3912], ["Si", 0.6667, 0.8333, 0.3912], ["Si", 0.5, 1.0, 0.3912], ["Si", 0.6667, 0.3333, 0.3912], ["Si", 0.8333, 0.6667, 0.3912], ["Si", 0.8333, 0.1667, 0.3912], ["C", 0.1667, 0.6667, 0.377], ["C", 0.3333, 0.0, 0.377], ["C", 0.1667, 0.1667, 0.377], ["C", 0.3333, 0.5, 0.377], ["C", 0.5, 0.8333, 0.377], ["C", 0.5, 0.3333, 0.377], ["C", 0.6667, 0.6667, 0.377], ["C", 0.8333, 0.0, 0.377], ["C", 0.6667, 0.1667, 0.377], ["C", 0.8333, 0.5, 0.377], ["C", 0.0, 0.8333, 0.377], ["C", 0.0, 0.3333, 0.377], ["H", 0.1667, 0.6667, 0.3528], ["H", 0.3333, 0.0, 0.3528], ["H", 0.1667, 0.1667, 0.3528], ["H", 0.3333, 0.5, 0.3528], ["H", 0.5, 0.8333, 0.3528], ["H", 0.5, 0.3333, 0.3528], ["H", 0.6667, 0.6667, 0.3528], ["H", 0.8333, 0.0, 0.3528], ["H", 0.6667, 0.1667, 0.3528], ["H", 0.8333, 0.5, 0.3528], ["H", 0.0, 0.8333, 0.3528], ["H", 0.0, 0.3333, 0.3528], ["Si", 0.0016, 0.5, 0.0011], ["Si", 0.1669, 0.8324, 0.9982], ["Si", 0.0007, 0.0008, 0.9993], ["Si", 0.1684, 0.3358, 0.0012], ["Si", 0.3372, 0.6693, 0.0009], ["Si", 0.3354, 0.1689, 0.9985], ["Si", 0.504, 0.4994, 0.9989], ["Si", 0.6678, 0.8318, 0.0005], ["Si", 0.5026, 0.0012, 0.9978], ["Si", 0.6722, 0.3366, 0.9985], ["Si", 0.837, 0.6674, 0.002], ["Si", 0.8352, 0.1628, 0.9994], ["C", 0.1689, 0.6671, 0.0141], ["C", 0.3353, 0.0011, 0.0125], ["C", 0.1686, 0.1679, 0.0134], ["C", 0.338, 0.5016, 0.0139], ["C", 0.503, 0.8358, 0.0135], ["C", 0.503, 0.3336, 0.0129], ["C", 0.6674, 0.6658, 0.0143], ["C", 0.8337, 0.9976, 0.0143], ["C", 0.6691, 0.1675, 0.0127], ["C", 0.8362, 0.5003, 0.0147], ["C", 0.003, 0.8356, 0.014], ["C", 0.0, 0.3321, 0.0143], ["Si", 0.1669, 0.667, 0.0567], ["Si", 0.3338, 0.0003, 0.0558], ["Si", 0.167, 0.1665, 0.0565], ["Si", 0.3345, 0.5002, 0.0568], ["Si", 0.5005, 0.8342, 0.0566], ["Si", 0.5004, 0.3332, 0.0562], ["Si", 0.6663, 0.6663, 0.0569], ["Si", 0.8332, 0.9993, 0.0568], ["Si", 0.6667, 0.1667, 0.056], ["Si", 0.8337, 0.4995, 0.057], ["Si", 0.001, 0.8342, 0.0566], ["Si", 0.9994, 0.3328, 0.0569], ["C", 0.1667, 0.5, 0.0709], ["C", 0.3333, 0.8333, 0.0709], ["C", 0.1667, 1.0, 0.0709], ["C", 0.3333, 0.3333, 0.0709], ["C", 0.5, 0.6667, 0.0709], ["C", 0.5, 0.1667, 0.0709], ["C", 0.6667, 0.5, 0.0709], ["C", 0.8333, 0.8333, 0.0709], ["C", 0.6667, 1.0, 0.0709], ["C", 0.8333, 0.3333, 0.0709], ["C", 0.0, 0.6667, 0.0709], ["C", 0.0, 0.1667, 0.0709], ["Si", 0.1667, 0.5, 0.1137], ["Si", 0.3333, 0.8333, 0.1137], ["Si", 0.1667, 1.0, 0.1137], ["Si", 0.3333, 0.3333, 0.1137], ["Si", 0.5, 0.6667, 0.1137], ["Si", 0.5, 0.1667, 0.1137], ["Si", 0.6667, 0.5, 0.1137], ["Si", 0.8333, 0.8333, 0.1137], ["Si", 0.6667, 1.0, 0.1137], ["Si", 0.8333, 0.3333, 0.1137], ["Si", 0.0, 0.6667, 0.1137], ["Si", 0.0, 0.1667, 0.1137], ["C", 0.1667, 0.6667, 0.1279], ["C", 0.3333, 0.0, 0.1279], ["C", 0.1667, 0.1667, 0.1279], ["C", 0.3333, 0.5, 0.1279], ["C", 0.5, 0.8333, 0.1279], ["C", 0.5, 0.3333, 0.1279], ["C", 0.6667, 0.6667, 0.1279], ["C", 0.8333, 0.0, 0.1279], ["C", 0.6667, 0.1667, 0.1279], ["C", 0.8333, 0.5, 0.1279], ["C", 0.0, 0.8333, 0.1279], ["C", 0.0, 0.3333, 0.1279], ["Si", 0.1667, 0.6667, 0.1705], ["Si", 0.3333, 0.0, 0.1705], ["Si", 0.1667, 0.1667, 0.1705], ["Si", 0.3333, 0.5, 0.1705], ["Si", 0.5, 0.8333, 0.1705], ["Si", 0.5, 0.3333, 0.1705], ["Si", 0.6667, 0.6667, 0.1705], ["Si", 0.8333, 0.0, 0.1705], ["Si", 0.6667, 0.1667, 0.1705], ["Si", 0.8333, 0.5, 0.1705], ["Si", 0.0, 0.8333, 0.1705], ["Si", 0.0, 0.3333, 0.1705], ["C", 1.0, 0.5, 0.1846], ["C", 0.1667, 0.8333, 0.1846], ["C", 0.0, 0.0, 0.1846], ["C", 0.1667, 0.3333, 0.1846], ["C", 0.3333, 0.6667, 0.1846], ["C", 0.3333, 0.1667, 0.1846], ["C", 0.5, 0.5, 0.1846], ["C", 0.6667, 0.8333, 0.1846], ["C", 0.5, 1.0, 0.1846], ["C", 0.6667, 0.3333, 0.1846], ["C", 0.8333, 0.6667, 0.1846], ["C", 0.8333, 0.1667, 0.1846], ["Si", 1.0, 0.5, 0.2273], ["Si", 0.1667, 0.8333, 0.2273], ["Si", 0.0, 0.0, 0.2273], ["Si", 0.1667, 0.3333, 0.2273], ["Si", 0.3333, 0.6667, 0.2273], ["Si", 0.3333, 0.1667, 0.2273], ["Si", 0.5, 0.5, 0.2273], ["Si", 0.6667, 0.8333, 0.2273], ["Si", 0.5, 1.0, 0.2273], ["Si", 0.6667, 0.3333, 0.2273], ["Si", 0.8333, 0.6667, 0.2273], ["Si", 0.8333, 0.1667, 0.2273], ["C", 0.1667, 0.6667, 0.2416], ["C", 0.3333, 0.0, 0.2416], ["C", 0.1667, 0.1667, 0.2416], ["C", 0.3333, 0.5, 0.2416], ["C", 0.5, 0.8333, 0.2416], ["C", 0.5, 0.3333, 0.2416], ["C", 0.6667, 0.6667, 0.2416], ["C", 0.8333, 0.0, 0.2416], ["C", 0.6667, 0.1667, 0.2416], ["C", 0.8333, 0.5, 0.2416], ["C", 0.0, 0.8333, 0.2416], ["C", 0.0, 0.3333, 0.2416], ["H", 0.1667, 0.6667, 0.2657], ["H", 0.3333, 0.0, 0.2657], ["H", 0.1667, 0.1667, 0.2657], ["H", 0.3333, 0.5, 0.2657], ["H", 0.5, 0.8333, 0.2657], ["H", 0.5, 0.3333, 0.2657], ["H", 0.6667, 0.6667, 0.2657], ["H", 0.8333, 0.0, 0.2657], ["H", 0.6667, 0.1667, 0.2657], ["H", 0.8333, 0.5, 0.2657], ["H", 0.0, 0.8333, 0.2657], ["H", 0.0, 0.3333, 0.2657], ["Ga", 0.5062, 0.3597, 0.9263], ["Ga", 0.4257, 0.6237, 0.8537], ["O", 0.3209, 0.168, 0.6564], ["O", 0.4769, 0.4064, 0.7106], ["Ga", 0.6845, 0.6437, 0.8729], ["O", 0.5034, 0.5094, 0.6548], ["O", 0.3306, 0.7038, 0.7657], ["O", 0.209, 0.0541, 0.8988], ["Dy", 0.2981, 0.2757, 0.857], ["Dy", 0.1396, 0.0196, 0.6885], ["Ga", 0.4462, 0.1875, 0.7995], ["O", 0.6888, 0.9904, 0.9105], ["Ga", 0.6183, 0.532, 0.8036], ["Dy", 0.0519, 0.5097, 0.871], ["Dy", 0.2063, 0.5656, 0.8039], ["O", 0.8351, 0.1471, 0.9626], ["O", 0.4941, 0.6861, 0.7095], ["O", 0.6728, 0.5315, 0.9105], ["Ga", 0.9438, 0.6797, 0.8245], ["O", 0.5187, 0.9471, 0.7353], ["O", 0.9802, 0.4029, 0.7123], ["O", 0.6661, 0.821, 0.9622], ["O", 0.7016, 0.2599, 0.7128], ["O", 0.6316, 0.3613, 0.8001], ["Dy", 0.6013, 0.9436, 0.7979], ["O", 0.4471, 0.1858, 0.8449], ["O", 0.8402, 0.367, 0.8961], ["O", 0.3559, 0.3532, 0.9043], ["O", 0.7927, 0.5591, 0.8508], ["O", 0.5054, 0.9987, 0.9603], ["O", 0.6862, 0.3482, 0.9615], ["O", 0.1929, 0.5365, 0.9076], ["Dy", 0.0588, 0.0493, 0.8048], ["O", 0.68, 0.3295, 0.6567], ["O", 0.1815, 0.7274, 0.7171], ["O", 0.0852, 0.9334, 0.7618], ["O", 0.5009, 0.0092, 0.6572], ["O", 0.5212, 0.5052, 0.9607], ["O", 0.9661, 0.1012, 0.9051], ["Dy", 0.3024, 0.9368, 0.7531], ["O", 0.0509, 0.2471, 0.7722], ["Ga", 0.9021, 0.2311, 0.7976], ["Dy", 0.7899, 0.4246, 0.7573], ["Dy", 0.8611, 0.7985, 0.7506], ["O", 0.3254, 0.0099, 0.706], ["O", 0.8816, 0.8649, 0.7028], ["O", 0.057, 0.8736, 0.8315], ["Ga", 0.4904, 0.688, 0.7512], ["O", 0.3255, 0.6558, 0.6575], ["O", 0.976, 0.4797, 0.6554], ["Ga", 0.8372, 0.9835, 0.9356], ["Ga", 0.6907, 0.668, 0.9427], ["O", 0.8243, 0.8102, 0.9174], ["O", 0.0706, 0.1255, 0.8505], ["Dy", 0.898, 0.5676, 0.9278], ["O", 0.8387, 0.0416, 0.8104], ["O", 0.4267, 0.7632, 0.8286], ["O", 0.8184, 0.5968, 0.7234], ["Dy", 0.99, 0.6443, 0.686], ["Ga", 0.8371, 0.3113, 0.6789], ["Dy", 0.4958, 0.2257, 0.6913], ["Ga", 0.1751, 0.5121, 0.9467], ["O", 0.3335, 0.177, 0.961], ["O", 0.8161, 0.6377, 0.7899], ["O", 0.5272, 0.6735, 0.8889], ["O", 0.7455, 0.1893, 0.7717], ["O", 0.1618, 0.2046, 0.7143], ["O", 0.8294, 0.6567, 0.6555], ["Dy", 0.4836, 0.7946, 0.9227], ["O", 0.8512, 0.1001, 0.7149], ["O", 0.4311, 0.1824, 0.7557], ["O", 0.1639, 0.8283, 0.9618], ["O", 0.2412, 0.4706, 0.8462], ["O", 0.2891, 0.2261, 0.8027], ["O", 0.1548, 0.3283, 0.6544], ["Dy", 0.8257, 0.0505, 0.8632], ["O", 0.0077, 0.4999, 0.9633], ["O", 0.8296, 0.1573, 0.6564], ["O", 0.9922, 0.0139, 0.6535], ["Dy", 0.3898, 0.9505, 0.8504], ["O", 0.1711, 0.3515, 0.964], ["Ga", 0.1481, 0.5687, 0.7389], ["O", 0.0282, 0.6968, 0.8922], ["Dy", 0.6914, 0.3075, 0.8525], ["O", 0.3785, 0.8795, 0.8965], ["O", 0.4158, 0.9954, 0.7988], ["O", 0.6288, 0.0664, 0.8455], ["Dy", 0.3294, 0.3167, 0.753], ["O", 0.0981, 0.6457, 0.8297], ["Dy", 0.3995, 0.84, 0.6902], ["Ga", 0.8388, 0.9927, 0.6783], ["O", 0.0176, 0.5106, 0.7708], ["O", 0.9981, 0.0125, 0.9624], ["Dy", 0.7006, 0.1891, 0.9298], ["O", 0.2312, 0.4563, 0.7332], ["O", 0.6712, 0.8226, 0.7664], ["O", 0.5216, 0.2062, 0.911], ["O", 0.7895, 0.8315, 0.8574], ["Dy", 0.6645, 0.6385, 0.6891], ["Dy", 0.1651, 0.1949, 0.9297], ["Dy", 0.3198, 0.99, 0.9303], ["O", 0.3387, 0.6675, 0.9635], ["Dy", 0.3157, 0.4569, 0.6856], ["O", 0.5345, 0.533, 0.8407], ["Dy", 0.006, 0.8925, 0.8804], ["Ga", 0.6956, 0.1032, 0.7331], ["O", 0.9048, 0.3287, 0.8324], ["Ga", 0.0354, 0.2645, 0.729], ["O", 0.8325, 0.6602, 0.9653], ["O", 0.1484, 0.8279, 0.6576], ["O", 0.68, 0.8396, 0.6577], ["O", 0.4866, 0.5305, 0.7746]]}, "definitions": "The barrier for holes is the channel's valence edge less the insulator's, and that for electrons is the insulator's conduction edge less the channel's. By our own rule, the glass's valence edge passes over one filled level for every 20 anions, which in oxides usually puts it 0.2 to 0.7 eV under the highest, and with nitrogen can put it further. Its conduction edge passes over up to as many empty levels that are spread over fewer than ten atoms.", "run_times": ["r²SCAN and HSE06 on the channel's crystal in our DFT code (8 atoms): 8 s on 16 vCPUs (Intel Xeon).", "melt, quench and vibrations of the glass with PET-MAD, 6 runs (105 atoms): 1,174 to 2,427 s each on 4 vCPUs (AMD EPYC, Intel Xeon).", "r²SCAN relaxation of the glass in our DFT code, 6 runs (105 atoms): 135 to 325 s each on 16 vCPUs (AMD EPYC, Intel Xeon).", "levels of the glass in our DFT code, once with HSE06 and twice with dielectric-dependent PBE0, 6 runs (105 atoms): 336 to 485 s each on 16 vCPUs (AMD EPYC, Intel Xeon).", "melt and quench of the insulator on the channel with PET-MAD, 10 runs (280 atoms): 1,109 to 2,265 s each on 16 vCPUs (AMD EPYC).", "r²SCAN relaxation of the stack in our DFT code, 10 runs (376 atoms): 251 to 474 s each on 16 vCPUs (AMD EPYC, Intel Xeon)."]}